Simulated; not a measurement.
{"formula": "BaCaMgCl6", "space_group": "P-31c", "property": "refractive index and optical absorption", "method": {"name": "r²SCAN+rVV10 by independent particles, moved to HSE06's gap, without excitons, local fields, phonons or spin–orbit coupling", "program": "dft", "known_error": "In our tests on 54 crystals with direct gaps over 1.2 eV, it missed the refractive index measured below the gap by 3% on average, while Abbe numbers were about a quarter too high, and absorption near the edge was often only half the measured."}, "notes": ["The onsets rest on HSE06's gap, which is too narrow in such halides, and leave out excitons, which lower a real edge and so take back part of that error. In our tests on five, that gap lay from 1.5 eV under the measured edge of absorption to 0.3 above it.", "The remaining notes are on the crystal's structure and ground state.", "The gap of a halide in r²SCAN+rVV10 is typically 25 to 35% too narrow, by our tests."], "structure": {"cell": {"a": 6.804, "c": 12.964}, "sites": [["Ba", "2b", 0, 0, 0], ["Ca", "2c", "1/3", "2/3", 0.25], ["Mg", "2d", "2/3", "1/3", 0.25], ["Cl", "12i", 0.0229, 0.3783, 0.6372]], "relaxed_in": "r²SCAN+rVV10", "starting_structure": "a calculated one from the Alexandria database"}, "values": {"refractive_index_at_long_wavelengths": 1.66, "electronic_permittivity": 2.76, "refractive_index_at_589_nm": 1.68, "refractive_index_at_589_nm_by_polarisation": {"across c": 1.69, "along c": 1.68}, "birefringence_at_long_wavelengths": 0.009, "birefringence_at_589_nm": 0.01, "abbe_number": 47, "onset_of_direct_absorption_at_1_per_μm_eV": 7.07, "onset_above_band_gap_eV": 0.13, "onset_of_direct_absorption_at_10_per_μm_eV": 7.45, "direct_absorption_at_589_nm_per_μm": 0, "efficiency_of_an_ideal_solar_cell_0.5_μm_thick_by_direct_absorption_percent": 0.0}, "ground_state": {"method": "r²SCAN+rVV10", "program": "dft", "energy_above_hull_meV_per_atom": 46, "magnetic_order": "none"}, "notes_on_the_results": {"notes": ["Every transition is moved up by 0.74 eV, which makes the least direct gap 6.99 eV, as in HSE06. The band gap in HSE06 is 6.94 eV, and without phonons nothing is absorbed between the two.", "The transition across r²SCAN+rVV10's least direct gap, at Γ, is allowed: its Kane energy 2|p|²/m is 2.29 eV, as a mean over polarisations (0.51 across c and 5.9 along c). That is summed over the 3 transitions within about 0.03 eV of the lowest. Another strong transition lies only 0.11 eV higher, and isn't counted.", "Some polarisation reaches 1 per μm at 7.00 eV, and at 7.09 eV all of them do, a spread of 0.09 eV. By axis, it is first reached at 7.09 eV across c and 7.00 eV along c.", "Up to 14 eV, the mean ε₂, smoothed by 0.1 eV, has peaks of 4.2 at 9.8 eV and 3.3 at 11.5 eV."]}, "run_times": {"this_property": ["HSE06 single point with band energies (18 atoms, 12 k-points, bands at 3 k-points): 35 s on 16 vCPUs (Intel Xeon).", "r²SCAN+rVV10 single point with independent-particle optics (18 atoms, 48 k-points, 192 bands, k·p interpolation between the k-points): 2.8 min on 4 vCPUs (Intel Xeon).", "r²SCAN+rVV10 single point with independent-particle optics (18 atoms, 48 k-points, 1 k-point for the optics, 77 empty bands): 51 s on 4 vCPUs (Intel Xeon).", "Together these used 24 vCPU-minutes."]}}